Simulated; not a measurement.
{"formula": "Ti2TaRh3", "space_group": "P4/mmm", "property": "relaxed structure and formation energy", "method": {"name": "r²SCAN", "program": "dft", "known_error": "On alloys and other crystals with few anions or none in our tests, it missed measured formation enthalpies by 0.05 eV per atom and volumes by 1.5% on average. Its competing phases and elements may have used any of our builds. Put on one zero, their energies agreed within 0.13 meV per atom in nine of ten, but about one magnetic run in fifty ended in another state."}, "notes": ["A learned potential took the relaxation's first steps, and DFT finished it. No distortion of lower symmetry was looked for, except any that an order of spins or orbitals brings, so the crystal may be unstable against one.", "The values with spin–orbit coupling rest on a further run, with no atom moved. All the others leave it out.", "The hull is built from a list of measured and predicted phases of these elements, in the same method. Most of those were relaxed by a learned potential and then loosely by DFT, which in a few left the potential's cell as it was.", "In our tests the cohesive energies of 22 transition metals missed by 0.4 eV per atom on average, and a compound carries its elements' errors in proportion.", "The states at the Fermi level are averaged over about 0.1 eV.", "A label such as Rh1 counts that element's sites, in the structure's order.", "The formation energy is relative to ω-Ti (lower in r²SCAN than its usual form), bcc Ta and fcc Rh.", "Our list of phases has no other structure of this formula, so none was compared."], "structure": {"cell": {"a": 2.917, "c": 10.571}, "sites": [["Ti", "2g", 0, 0, 0.3384], ["Ta", "1a", 0, 0, 0], ["Rh", "1d", 0.5, 0.5, 0.5], ["Rh", "2h", 0.5, 0.5, 0.1825]], "relaxed_in": "r²SCAN", "before_relaxation": {"source": "a calculated one from the Alexandria database", "space_group": "P4/mmm", "cell": {"a": 2.922, "c": 10.737}, "sites": [["Ti", "2g", 0, 0, 0.3381], ["Ta", "1a", 0, 0, 0], ["Rh", "1d", 0.5, 0.5, 0.5], ["Rh", "2h", 0.5, 0.5, 0.1828]]}}, "values": {"formation_energy_eV_per_atom": -0.695, "energy_above_hull_meV_per_atom": 41, "cohesive_energy_eV_per_atom": 6.3, "band_gap_eV": 0.0, "states_at_fermi_level_per_eV_per_atom": 1.01, "unenhanced_sommerfeld_coefficient_mJ_per_K2_per_mol_of_atoms": 2.38, "density_g_per_cm3": 10.81, "volume_Å3_per_atom": 14.99, "magnetic_order": "none", "formation_energy_with_spin_orbit_eV_per_atom": -0.694, "band_gap_with_spin_orbit_eV": 0.0, "states_at_fermi_level_with_spin_orbit_per_eV_per_atom": 1.01, "dimensions_of_bonding": 3, "is_polar": false, "nearest_neighbours_Å": {"Ti–Rh": 2.64, "Ta–Rh": 2.82}, "neighbours": {"Ti": "8 Rh (4 at 2.64 and 4 at 2.68 Å) and 5 Ti (4 at 2.92 and 1 at 3.42 Å)", "Ta": "8 Rh at 2.82 Å and 4 Ta at 2.92 Å [cuboctahedron]", "Rh1": "8 Ti at 2.68 Å and 4 Rh at 2.92 Å [cuboctahedron]", "Rh2": "4 Ti at 2.64 Å, 4 Ta at 2.82 Å and 4 Rh at 2.92 Å [cuboctahedron]"}, "shortest_distances_of_other_pairs_Å": {"Ti–Ta": 3.58}, "lowest_mixture_of_other_formulas": [{"formula": "Ti9Rh11", "space_group": "I4/m", "share_of_atoms": 0.741, "formation_energy_eV_per_atom": -0.842, "structure_is_from": "our own calculations"}, {"formula": "Ta3Rh", "space_group": "Pm-3n", "share_of_atoms": 0.193, "formation_energy_eV_per_atom": -0.364, "structure_is_by_analogy": true}, {"formula": "TaRh2", "space_group": "I4_1/amd", "share_of_atoms": 0.067, "formation_energy_eV_per_atom": -0.633, "structure_is_from": "our own calculations"}], "energy_above_that_mixture_meV_per_atom": 41}, "notes_on_the_results": {"notes": ["No lower state came from starting with parallel or opposed spins."]}, "run_times": {"relaxation_and_ground_state": ["The learned potential PET-MAD, first guess at the structure, which DFT may not use (6 atoms): 18 s on 4 vCPUs (AMD EPYC).", "r²SCAN single point, 21 runs: from 7 s (6 atoms, 392 k-points, light settings) to 27 s (12 atoms, 200 k-points, spin-polarised, light settings) on 4 vCPUs (AMD EPYC), summing to 4.9 min.", "r²SCAN relaxation (6 atoms, 400 k-points, 7 steps): 17 s on 4 vCPUs (AMD EPYC).", "r²SCAN relaxation (6 atoms, 972 k-points, 6 steps): 10 s on 16 vCPUs (AMD EPYC).", "r²SCAN single point with band energies (6 atoms, 484 k-points, bands at 241 k-points): 15 s on 4 vCPUs (AMD EPYC).", "r²SCAN single point with density of states (6 atoms, 200 k-points, 1,600-point k-mesh for the density of states): 12 s on 4 vCPUs (AMD EPYC).", "r²SCAN+SOC single point with density of states (6 atoms, 200 k-points, 1,600-point k-mesh for the density of states): 15 s on 16 vCPUs (AMD EPYC).", "Together these used 30 vCPU-minutes."]}}